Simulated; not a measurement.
{"formula": "FeB", "space_group": "Pnma", "property": "relaxed structure and ground state", "method": {"name": "PBE", "program": "VASP 6.6.1", "in_general": "The crystal is relaxed with density functional theory in VASP, a plane-wave PAW code, using PBE, a GGA functional, with spin. DFT starts from a learned potential's guess (PET-MAD or PET-OMat) where that lies near the starting structure, and from the starting structure too where the guess goes far. A few collinear magnetic orders are tried wherever a moment survives, and the relaxation keeps the starting symmetry unless such an order lowers it. All this is at 0 K, for perfectly ordered crystals, without zero-point energy, spin–orbit coupling, a Hubbard U or long-range dispersion forces. VASP gives the energies, forces and stresses, and our own optimiser moves the atoms and the cell, with the stress corrected for the finite cutoff."}, "structure": {"cell": {"a": 5.408, "b": 2.945, "c": 3.992}, "sites": [["Fe", "4c", 0.1778, 0.25, 0.1206], ["B", "4c", 0.0346, 0.25, 0.6189]], "relaxed_in": "PBE", "starting_structure": "a measured one from the Crystallography Open Database", "before_relaxation": {"space_group": "Pnma", "cell": {"a": 5.502, "b": 2.948, "c": 4.06}, "sites": [["Fe", "4c", 0.1771, 0.25, 0.1199], ["B", "4c", 0.0363, 0.25, 0.6141]]}}, "values": {"volume_Å3_per_atom": 7.95, "density_g_per_cm3": 6.96, "formation_energy_eV_per_atom": -0.375, "band_gap_eV": 0.0, "magnetic_order": "ferromagnetic", "net_spin_moment_μB_per_formula_unit": 1.16, "largest_atomic_spin_moment_μB": 1.2}, "measured": ["Measured at 300 K: a = 5.502 Å, b = 2.948 Å and c = 4.060 Å (Bocarsly et al., Chemistry of Materials, 2019; COD 4003012). The relaxed volume is 3.5% smaller. In the measured cell, the relaxed fractional coordinates put every atom within 0.03 Å of its measured place."], "notes_on_the_results": {"notes": ["Relaxed FeB: space group Pnma, 8 atoms in the primitive cell, 7.95 Å³ per atom, 6.96 g/cm³", "Neighbours: Fe has 7 B (1 at 2.13, 4 at 2.14 and 2 at 2.15 Å) and 10 Fe at 2.60 to 2.95 Å. B has 2 B at 1.79 Å (111° apart) and 7 Fe (1 at 2.13, 4 at 2.14 and 2 at 2.15 Å).", "Formation energy: −0.375 eV per atom, from ferromagnetic bcc Fe (space group Im-3m) and α-rhombohedral B (space group R-3m).", "Magnetism: ferromagnetic, with a net moment of 1.16 μB per formula unit (μ₀M = 0.853 T). The moments within atomic spheres, whose radii are about 0.4 of each atom's shortest bond and so grow with it, are Fe 1.20, B −0.04 μB.", "This is the lowest state found from 19 collinear starts. On the structure relaxed from parallel spins, rougher runs with fewer k-points give the states these energies in meV per Fe, by the share of Fe–Fe pairs that are opposed: parallel, 0; 1/3 at 2.60 Å and half at 2.90 Å, +33; 5/12 at 2.60 Å and 1/4 at 2.90 Å, +43; 1/3 at 2.60 Å and all at 2.90 Å, +58; all at 2.60 Å and none at 2.90 Å, +59. With each relaxed and with the full k-points, the best other state lies 21 meV per Fe higher. The list leaves out further states, from +78 up.", "Band gap (PBE): none, so it is a metal. The density of states at the Fermi level, averaged over about 0.1 eV, is 0.83 per eV per atom. Its spin polarisation is 74%, in favour of the minority spin."]}, "run_times": {"this_calculation": ["VASP, PBE single point, 17 runs (8 atoms): from 18 s (360 k-points, light settings) to 91 s (700 k-points, spin-polarised) on 16 vCPUs, summing to 13 min.", "VASP, PBE single point, 12 runs (spin-polarised): from 77 s (16 atoms, 200 k-points, light settings) to 21 min (32 atoms, 192 k-points) on 32 vCPUs, summing to 53 min.", "The learned potential PET-OMat, finite-difference Hessian to precondition DFT's relaxation, 8 runs: from 7 s (8 atoms) to 14 s (16 atoms) on 4 vCPUs (AMD EPYC), summing to 87 s.", "VASP, PBE relaxation, 3 runs (8 atoms): from 2.1 min (320 k-points, 9 steps) to 3.1 min (704 k-points, spin-polarised, 2 steps) on 16 vCPUs, summing to 7.7 min.", "VASP, PBE relaxation, 5 runs: from 2.8 min (16 atoms, 144 k-points, 3 steps) to 38 min (32 atoms, 84 k-points, spin-polarised, 4 steps) on 32 vCPUs, summing to 74 min.", "VASP, PBE single point with band energies (8 atoms, 704 k-points, bands at 310 k-points, spin-polarised): 2.7 min on 16 vCPUs (Intel Xeon).", "Together these used 74 vCPU-hours."]}}